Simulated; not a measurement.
{"formula": "BaHfSeS2", "space_group": "P4/mmm", "property": "spin–orbit splittings at the band edges", "method": {"name": "r²SCAN with spin–orbit coupling", "program": "dft", "known_error": "In our tests on 11 semiconductors with no atom heavier than tellurium, r²SCAN's split-off energies were typically 5% under the measured ones (in Carrier and Wei, arXiv:cond-mat/0403409), while its gaps are usually too narrow, and its spin splittings have had only one test against measurement (Sakano et al., arXiv:1205.3005)."}, "notes": ["The bands, and so the gap, were made self-consistent with spin–orbit coupling, with no atom moved.", "The crystal has an inversion, which with time reversal keeps every level twofold, so no band's spins are split.", "The remaining notes are on the crystal's structure and ground state.", "With spin–orbit coupling a gap in r²SCAN+rVV10 is usually too narrow, so it needn't be nearer the real one than the gap without."], "caution": "The crystal's structure or ground state is in some doubt; see the notes after the results.", "structure": {"cell": {"a": 4.964, "c": 5.233}, "sites": [["Ba", "1a", 0, 0, 0], ["Hf", "1d", 0.5, 0.5, 0.5], ["Se", "1c", 0.5, 0.5, 0], ["S", "2e", 0, 0.5, 0.5]], "relaxed_in": "r²SCAN+rVV10", "starting_structure": "a calculated one from the Alexandria database"}, "values": {"r²SCAN_gap_without_the_coupling_eV": 0.83, "r²SCAN_gap_with_the_coupling_eV": 0.73, "valence_top_at": "A", "conduction_bottom_at": "Γ", "valence_split_off_energy_eV": 0.13, "valence_spin_splitting_meV": 0, "valence_spin_splitting_coefficient_α_eV_Å": 0, "conduction_split_off_energy_eV": 0.22, "conduction_spin_splitting_meV": 0, "conduction_spin_splitting_coefficient_α_eV_Å": 0}, "ground_state": {"method": "r²SCAN+rVV10", "program": "dft", "energy_above_hull_meV_per_atom": 58, "magnetic_order": "none"}, "notes_on_the_results": {"notes": ["Without the coupling, the valence edge at A has three levels within 45 meV. With it, the second pair of levels there lies 23 meV lower than the first, and the third 149 meV lower. That fits one threefold level which the crystal field has split, with a split-off energy of 133 meV, though the levels' orbitals weren't examined.", "Without the coupling, the conduction edge at Γ has three levels within 85 meV. With it, the second pair of levels there lies 49 meV higher than the first, and the third 260 meV higher. That fits one threefold level which the crystal field has split, with a split-off energy of 223 meV, though the levels' orbitals weren't examined.", "The remaining notes are on the crystal's structure and ground state.", "At its size, the gap in r²SCAN+rVV10 is typically 20 to 40% too narrow, by our tests, and can be under half the real one."]}, "run_times": {"this_property": ["r²SCAN single point, 2 runs (5 atoms): 6 s (5×5×5 k-mesh) and 10 s (288 k-points) on 4 vCPUs (AMD EPYC).", "r²SCAN single point with band energies, 2 runs (5 atoms, 192 k-points): 7 s (bands at 13 k-points) and 9 s (bands at 100 k-points) on 4 vCPUs (AMD EPYC).", "r²SCAN+SOC single point with band energies (5 atoms, 108 k-points, with a search for the band edges over many further k-points): 7 s on 16 vCPUs (AMD EPYC).", "Together these used 4.0 vCPU-minutes."]}}